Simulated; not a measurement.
{"formula": "CoTiO3", "space_group": "R-3", "property": "each d shell's own U and V, and the gap and moments with them", "method": {"name": "linear response for U and V in r²SCAN, starting from the crystal as relaxed in r²SCAN+U (U = 2.3 eV on Co and 1.4 eV on Ti)", "program": "dft", "settings": {"element": "Co"}, "run_in": "r²SCAN+U+V", "as_run": ["The DFT code calculated U and V by linear response in r²SCAN, from small finite shifts of the levels, in the ground state's magnetic order and with no atom moved, and repeated that until they were self-consistent."], "by_quantity": ["band gap, spin moment of Co: r²SCAN with its own U and V"], "in_general": "U, the repulsion within a d shell, and V, that with the ligands' p shells, come from their occupations' response to shifted levels, self-consistently in r²SCAN, on the ground state's structure and magnetic order. A U belongs to its functional and orbitals, here the 2+ ions'. Gaps missed measured ones by 0.4 eV on average in chlorides, bromides and chalcogenides, and 1 in oxides. MnF₂'s is over 3 eV too narrow. The DFT code calculates the states, their responses and each U and V. Our own scripts take means, gaps and orbitals' shares from its outputs, and the middle of any V that it gives only as a range.", "caveats": ["U and V are calculated, but the orbitals on which they act were chosen here partly for giving gaps nearer to some measured ones, perhaps including this crystal's."]}, "notes": ["The DFT code calculated U and V by linear response in r²SCAN, from small finite shifts of the levels, in the ground state's magnetic order and with no atom moved, and repeated that until they were self-consistent."], "structure": {"cell": {"a": 5.08, "c": 13.897}, "sites": [["Co", "6c", 0, 0, 0.1432], ["Ti", "6c", 0, 0, 0.3546], ["O", "18f", 0.0183, 0.3719, 0.9208]], "relaxed_in": "r²SCAN+U (U = 2.3 eV on Co and 1.4 eV on Ti)", "starting_structure": "a measured one from the Crystallography Open Database"}, "values": {"mean_U_by_linear_response_in_r²SCAN_in_eV": 7.19, "mean_V_to_the_ligands_by_linear_response_in_r²SCAN_in_eV": 0.95, "band_gap_by_r²SCAN+U+V_in_eV": 4.77, "band_gap_by_r²SCAN+U_with_its_own_U_and_no_V_in_eV": 4.31, "largest_moment_of_an_atom_by_r²SCAN+U+V_in_μB": 2.65}, "notes_on_the_results": {"notes": ["U: Co 7.19 and Ti 5.78 eV. V: Co–O 1.07 eV at 2.05 Å and 0.82 eV at 2.19 Å; Ti–O 1.21 eV at 1.88 Å and 0.97 eV at 2.09 Å.", "Raising the d levels of one Co atom drives electrons out of its shell at 0.0377 per eV with the potential held, and at 0.0301 once the other electrons have responded. U is roughly the difference of those two rates' reciprocals.", "Occupations of the natural d orbitals, out of 1: Co, 7.14 electrons, majority 1.00 × 5 and minority 0.99 × 2, 0.07 × 2, 0.03; Ti, 1.90 electrons, 0.28 × 2, 0.13 × 3 of each spin.", "Band gap: U and V give 4.77 eV, the same U alone gives 4.31 eV, and plain r²SCAN gives 1.39 eV.", "Moments within atomic spheres, with U and V, with the same U alone and with neither, in turn: Co 2.65, 2.66 and 2.54 μB.", "Within 0.3 eV of the k-mesh's band edges, the valence band is 83% O p, 12% Co d and 3% Ti d, and the conduction band 83% Ti d, 8% O p and 4% Co d. Here d is counted on the 2+ ions' orbitals. So large a U sinks the filled d levels too far: the top came out mostly O p even in oxides whose real top is a 3d shell's, such as LiCoO₂, so this can't show whether the real top is d or p."]}, "run_times": {"this_calculation": ["r²SCAN+U+V self-consistent Hubbard parameters by finite-difference linear response in the cell and a supercell, with ground states and bands (160 atoms, 4 k-points, spin-polarised): 2.3 h on 60 vCPUs (Intel Xeon)."]}}